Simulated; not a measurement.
{"formula": "Pt5GaP", "space_group": "P4/mmm", "property": "phonon-limited electrical resistivity", "method": {"name": "An attempt at harmonic phonons and their coupling to the electrons by linear response in PBEsol, with spin–orbit coupling", "program": "dft", "known_error": "In our tests on 16 heavy metals it gave 0.6 to 1.3 times the measured resistivities, and typically 0.85 times."}, "notes": ["The second relaxation has no spin–orbit coupling.", "It's in PBEsol since we don't run r²SCAN's linear response with spin–orbit coupling."], "values": {"resistivity_300K_microohm_cm": null}, "structure": {"cell": {"a": 3.913, "c": 6.888}, "sites": [["Pt", "1a", 0, 0, 0], ["Pt", "4i", 0, 0.5, 0.2903], ["Ga", "1c", 0.5, 0.5, 0], ["P", "1b", 0, 0, 0.5]], "relaxed_in": "r²SCAN", "starting_structure": "a calculated one from the Materials Project"}, "ground_state": {"method": "r²SCAN", "program": "dft", "energy_above_hull_meV_per_atom": 0, "magnetic_order": "none"}, "notes_on_the_results": {"notes": ["No value is given. In PBEsol it has an imaginary harmonic phonon, of 2.8i meV at q = (0.33, 0.33, 0.5) in the reciprocal axes of the cell that is given. The crystal may distort, or be held by its atoms' own motion, or the functional may be wrong. A mode this small can also come from too few k-points. In that phonon, Pt has 96% of the atoms' mean square displacement. That displacement is 68% in the plane of a and b and 32% along c. Of the mean square motion between Pt and its nearest neighbours (Pt, Ga and P), 14% is along the bonds and the rest across them. For the linear response, the crystal was first relaxed again in PBEsol, where its volume is 1.3% smaller."]}, "run_times": {"this_property": ["PBEsol single point, 2 runs (7 atoms): 5 s (96 k-points) and 8 s (810 k-points) on 4 vCPUs (AMD EPYC).", "PBEsol relaxation (7 atoms, 384 k-points, 5 steps): 9 s on 4 vCPUs (AMD EPYC).", "PBEsol+SOC DFPT electron–phonon coupling with its ground state, Boltzmann resistivity and Eliashberg equations, stopped early after an imaginary phonon (7 atoms, 486 k-points, 18-point q-mesh): 8.7 min on 60 vCPUs (Intel Xeon).", "Together these used 8.7 vCPU-hours."]}}